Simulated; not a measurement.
{"formula": "Zr3Co2RhGa3", "space_group": "P-62m", "property": "optical response and colour of a metal", "method": {"name": "r²SCAN", "program": "dft", "known_error": "In our tests on 21 metals, its reflectance near 633 nm missed the measured one by 4 percentage points in the median, but by 19 to 28 in copper, TiN and AuAl₂, and in an earlier test by 38 in VN."}, "notes": ["The spectrum is that of independent particles, without local fields or spin–orbit coupling. The free electrons' damping isn't calculated, but taken as 0.1 eV. The transitions between bands are smeared by 0.1 eV, and their lifetimes, which would smooth peaks and dips, are left out.", "A reflectance is a flat surface's at normal incidence, and the colour is that of its mirror reflection in daylight. They and ε are means over polarisations. The film is free-standing and has that mean ε, and the sunlight is AM1.5G. The sphere is far smaller than the wavelength, and a value for a range is a mean over photon energy.", "These are the figures of the magnetic order that is given, and can change much with that order. The plasma energy and colour can be far off if the moments are false.", "The lowest plasmon is taken as the first energy at which ε₁ rises through zero with an ε₂ under 2, or under 5 if that zero is sharp. The strongest peak of energy loss can lie far higher. Over 8 eV ε₁ often grazes zero, so the plasmon can be many eV wide, and another zero could have counted. Its energy hasn't been tested against measurement.", "The remaining notes are on the crystal's structure and ground state.", "r²SCAN puts the magnetic metals Cr, Fe and Co too low in energy beside many of their compounds, so one that has been made can seem unstable, most of all where that element is among its competing phases.", "r²SCAN can give a metal moments that are too large, or that the real one lacks, and can choose the wrong order."], "values": {"unscreened_plasma_energy_of_free_electrons_eV": 2.75, "least_unscreened_plasma_energy_over_polarisations_eV": 2.31, "polarisation_of_plasmon_and_onset": "along c", "lowest_plasmon_eV": 17.08, "interband_onset_eV": null, "reflectance_percent": {"450 nm": 54, "550 nm": 55, "633 nm": 55, "650 nm": 54}, "permittivity_at_633_nm": {"ε1": 14, "ε2": 28}, "interband_ε2": {"0.5 eV": 61, "0.75 eV": 16, "1 eV": 16, "1.25 eV": 18, "1.5 eV": 16, "2 eV": 28, "3 eV": 20, "5 eV": 11}, "colour_CIELAB": {"L*": 79, "a*": -1, "b*": 2, "C*": 2}, "sunlight_absorbed_by_an_opaque_piece_percent": 48, "daylight_through_a_10_nm_film_percent": 16, "width_of_hyperbolic_range_eV": 0.0, "absorption_of_a_small_sphere_in_water_um2_per_um3": {"400 to 700 nm": 10, "700 to 1350 nm": 3.7}, "mean_interband_ε2_from_800_to_2500_nm": 21}, "structure": {"cell": {"a": 7.053, "c": 3.344}, "sites": [["Zr", "3f", 0.4022, 0, 0], ["Co", "2d", "1/3", "2/3", 0.5], ["Rh", "1a", 0, 0, 0], ["Ga", "3g", 0.7256, 0, 0.5]], "relaxed_in": "r²SCAN", "starting_structure": "a calculated one from the Open Quantum Materials Database"}, "ground_state": {"method": "r²SCAN", "program": "dft", "energy_above_hull_meV_per_atom": 7, "magnetic_order": "antiferromagnetic"}, "notes_on_the_results": {"notes": ["The free electrons' plasma energy is 2.75 eV (2.3 across c and 3.5 along c). The plasmon is given for light polarised along c, where the crystal conducts best. That polarisation's ε₁ first rises through zero at 0.76 eV, but with an ε₂ of 14 that is too damped to count as a plasmon. The lowest zero that is sharp, or has little loss, is the plasmon at 17.08 eV.", "Up to 8 eV, the mean ε₂ of the transitions between bands has a local peak of 28 at 2.0 eV. For light polarised along c, the ε₂ of the transitions between bands is already over 1 at 0.3 eV, the lowest energy that is looked at, so no onset is given. A clear window, in which it stays under 1 just above the plasmon, is looked for only where the plasmon lies under 5 eV.", "The absorption of a small sphere of it in water has no strong, clear peak between 0.5 and 5 eV, but rises to 49 μm² per μm³ by 5 eV. The sphere's plasmon needs ε₁ near −3.5 and a small ε₂.", "From 2.95 eV to 3.45 eV, ε₁ is negative for one polarisation and positive for another, and that is the widest of several such stretches. But to count as hyperbolic it has to be larger in size than ε₂ in both, and no such range is 0.05 eV wide. Within that stretch it comes nearest at 3.17 eV, where ε is −1.8 + 17i across c and 2.3 + 21i along c."]}, "run_times": {"this_property": ["r²SCAN single point with independent-particle optics (9 atoms, 735 k-points, 74 empty bands, k·p interpolation between the k-points, spin-polarised): 21 min on 16 vCPUs (AMD EPYC)."]}}